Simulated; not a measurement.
{"formula": "Sr2MnWO6", "space_group": "P2_1/c", "property": "surface energy and band edges", "of": {"face": "(0 0 1)", "termination": "half a plane of Sr, with O at 0.11 Å beneath it as cut"}, "method": {"name": "r²SCAN+U (U = 1.7 eV on Mn and 3 eV on W) on a slab, with HSE06 for the band edges that are marked so", "program": "dft", "known_error": "Magnets with a gap are untested, and on ten faces of other crystals ionisation energies were on average 0.8 eV too low in r²SCAN and 0.4 eV off in HSE06, and up to 1.7 and 1.1 too low. No slab in those tests had a U."}, "notes": ["The slab was started in the crystal's magnetic order, and no other was tried at the face.", "The band edges are the crystal's own, and leave out the face's states in the gap.", "The moments are sizes, for each element's outermost atoms, however deep those lie. Each is within a sphere whose radius is about 0.4 of its atom's shortest bond, so a change in that bond at the face changes the value by that alone.", "The cut leaves half of one plane on each side, and a face that ends in a whole plane can have very different values.", "The cut breaks 30.9 Sr–O (2.54 to 3.11 Å) and 6.2 Mn–O (2.16 Å) bonds per nm², for the two new faces together.", "With a U, the d or f electrons at a face may have several states, and no other was sought.", "The slab is bare and stoichiometric. A learned potential (PET-OMat) chose its cut and starting positions, from which r²SCAN+U relaxed it, with its middle held. A reconstruction may have been missed.", "The values leave out spin–orbit coupling.", "The remaining notes are on the crystal's structure and ground state.", "In our tests on oxides of divalent Mn or Ni, the gap in r²SCAN with a U was mostly too narrow, by up to 1.8 eV.", "r²SCAN+U can choose the wrong magnetic order, or give one to a crystal that really has none."], "caution": "Some of these results are doubtful; see the notes after them.", "structure": {"cell": {"a": 5.679, "b": 5.694, "c": 9.819, "beta": 125.24}, "sites": [["Sr", "4e", 0.2543, 0.028, 0.7495], ["Mn", "2a", 0, 0, 0], ["W", "2d", 0.5, 0, 0.5], ["O", "4e", 0.2006, 0.0135, 0.2648], ["O", "4e", 0.2665, 0.7041, 0.0325], ["O", "4e", 0.3332, 0.2323, 0.0347]], "relaxed_in": "r²SCAN+U (U = 1.7 eV on Mn and 3 eV on W)", "starting_structure": "a measured one from the Crystallography Open Database", "slab": {"atoms": 120, "thickness_A": 24.1, "surface_cell": {"a": 5.69, "b": 11.36, "gamma": 90.0}}}, "values": {"surface_energy_J_per_m2": 1.27, "ionisation_energy_eV": 3.03, "electron_affinity_eV": 0.78, "ionisation_energy_hse06_eV": 3.63, "electron_affinity_hse06_eV": 0.55, "gap_at_face_eV": 2.09, "empty_surface_states_below_conduction_bottom_eV": 0.17, "tensile_surface_stress_averaged_over_directions_N_per_m": 0.9, "outer_atoms_move_out_from_slab_middle_A": {"Sr": -0.42}, "moment_within_spheres_of_topmost_atoms_μB": {"Mn": 4.0}, "their_moment_within_spheres_in_the_crystal_μB": {"Mn": 4.2}}, "ground_state": {"method": "r²SCAN+U", "program": "dft", "energy_above_hull_meV_per_atom": 0, "magnetic_order": "antiferromagnetic"}, "notes_on_the_results": {"notes": ["The lowest of the face's empty states lies only 0.95 eV under the vacuum level, and so may reach well outside the face.", "Another cut of this face gives 1.22 J/m², as the mean of its two sides.", "The remaining notes are on the crystal's structure and ground state.", "In rougher runs, whose k-points may differ, another magnetic order has nearly the lowest one's energy, and a gap in r²SCAN+U that is about 0.4 eV narrower."]}, "run_times": {"this_property": ["The learned potential PET-OMat, first guess at the structure, which DFT may not use (40 atoms): 10 s on 4 vCPUs (AMD EPYC).", "The learned potential PET-OMat, screening and relaxations of candidate slabs, 4 runs: from 92 s (at most 96 atoms, 1 face) to 8.7 min (at most 200 atoms, 9 faces) on 16 vCPUs, summing to 20 min.", "r²SCAN+U relaxation in a fixed cell, 7 runs (spin-polarised, cell with vacuum): from 2.1 min (80 atoms, 4 k-points, 9 steps) to 7.4 min (120 atoms, 6 k-points, 12 steps) on 16 vCPUs (AMD EPYC), summing to 29 min.", "r²SCAN+U single point, 14 runs (spin-polarised): from 24 s (40 atoms, 24 k-points) to 4.7 min (120 atoms, 9 k-points, cell with vacuum) on 16 vCPUs (AMD EPYC), summing to 30 min.", "r²SCAN+U single point with band energies, 4 runs (spin-polarised): from 15 s (40 atoms, 18 k-points, bands at 1 k-point) to 11 min (120 atoms, 8 k-points, bands at 22 k-points, cell with vacuum) on 16 vCPUs (AMD EPYC), summing to 29 min.", "HSE06 single point with band energies (40 atoms, 18 k-points, bands at 5 k-points, spin-polarised): 1.8 min on 32 vCPUs (AMD EPYC).", "HSE06 single point, 3 runs (80 atoms, spin-polarised, cell with vacuum): from 69 min (6 k-points) to 1.7 h (4 k-points) on 32 vCPUs (AMD EPYC), summing to 4.4 h.", "Together these used 170 vCPU-hours.", "These runs were for 4 cuts of its faces together."]}}